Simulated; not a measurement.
{"formula": "BaRuIn3", "space_group": "Pm-3m", "property": "plasma frequency and Fermi velocity", "method": {"name": "r²SCAN", "program": "The DFT code and BoltzTraP2 26.3.1", "known_error": "In our tests on 28 metals, its plasma frequencies missed the measured ones by 13% in the median and were mostly too high, most of all in the magnets Fe and FeSn, at 1.7 and 2.6 times the measured."}, "notes": ["BoltzTraP2 interpolated the bands from 385 irreducible k-points. The sums over the Fermi surface are at 300 K, without spin–orbit coupling. The plasma frequency is Drude's, unscreened. All electrons are taken to have one mean free path λ, which isn't calculated. Correlations that make electrons heavier are left out.", "These are the figures of the magnetic order that is given, and can change much with that order."], "caution": "The crystal's structure or ground state is in some doubt; see the notes after the results.", "values": {"plasma_frequency_eV": 2.54, "rms_fermi_velocity_1e5_m_per_s": 3.42, "resistivity_times_mean_free_path_1e-16_ohm_m2": 29.3, "spin_polarisation_of_current_percent": 16}, "structure": {"cell": {"a": 5.186}, "sites": [["Ba", "1a", 0, 0, 0], ["Ru", "1b", 0.5, 0.5, 0.5], ["In", "3c", 0, 0.5, 0.5]], "relaxed_in": "r²SCAN", "starting_structure": "a calculated one from the Alexandria database"}, "ground_state": {"method": "r²SCAN", "program": "dft", "energy_above_hull_meV_per_atom": 63, "magnetic_order": "ferromagnetic"}, "notes_on_the_results": {"notes": ["The mean plasma frequency is 1.93 eV for the majority spin and 1.64 eV for the minority spin, which add in squares. In these sums the two spins have 0.23 and 0.36 states per eV and atom, with root-mean-square velocities of 4.21 and 2.82 × 10⁵ m/s. With one relaxation time, the current's spin polarisation is 16%, in favour of the majority spin.", "The remaining notes are on the crystal's structure and ground state.", "DFT often gives a metal weak moments that the real one lacks, so this one's may not be real."]}, "run_times": {"this_property": ["r²SCAN single point with band energies, 2 runs (5 atoms, 686 k-points, spin-polarised): 28 s (bands at 35 k-points) and 32 s (bands at 70 k-points) on 4 vCPUs (AMD EPYC).", "r²SCAN single point with band energies, 5 runs (5 atoms, 686 k-points, spin-polarised): from 12 s to 23 s (both of those: bands at 320 k-points) on 16 vCPUs (AMD EPYC), summing to 79 s.", "BoltzTraP2, band interpolation and Boltzmann transport, 4 runs (5 atoms, 7 bands): from 5 s (35 irreducible k-points) to 8 s (385 irreducible k-points) on 4 vCPUs (Intel Xeon), summing to 27 s.", "Together these used 27 vCPU-minutes."]}}